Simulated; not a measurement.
{"formula": "CuB2O4", "space_group": "I-42d", "property": "formation and cohesive energy", "units": {"formation energy": "eV per atom", "cohesive energy": "eV per atom"}, "notes": ["The measured volume is a single paper's, mostly at room temperature, and other papers' can differ from it by 1 or 2%.", "These energies are for 0 K, without zero-point motion, and without spin–orbit coupling unless their method names it.", "The starting structure is a measured one from the Crystallography Open Database, with 42 atoms in the primitive cell.", "The ground states with a U are in r²SCAN+U (U = 3 eV on Cu).", "Each ground state has the lowest of a few collinear magnetic orders, which needn't be the real crystal's.", "A method without structure_from relaxed the crystal itself. Its time sums all of its runs on this crystal, with any search of magnetic orders. A method with structure_from starts from that ground state, whose runs its time leaves out, and so does one with relaxed_again_from, which then relaxes the crystal by its own method. Runs on elements and free atoms, which many crystals share, are mostly left out too. Machines differ, so like runs' times can differ severalfold. K-points are counted before symmetry."], "calculated": {"the local density approximation": [{"method": "LDA", "program": "dft", "notes": ["Its PAW files were made for PBE, and in tests two programs' LDA formation energies typically differed by 0.01 eV per atom, and by 0.02 in oxides."], "values": {"formation energy": -2.2}, "volume_above_measured_percent": -3.1, "magnetic_order": "antiferromagnetic, undecided", "vCPU_hours": 5.0, "longest_run": "LDA relaxation (42 atoms, 160 k-points, spin-polarised, 4 steps): 4.3 min on 16 vCPUs (Intel Xeon)"}], "GGAs": [{"method": "BLYP", "program": "dft", "values": {"formation energy": -1.957}, "volume_above_measured_percent": 5.7, "magnetic_order": "antiferromagnetic, undecided", "vCPU_hours": 3.8, "longest_run": "BLYP single point with band energies (42 atoms, 160 k-points, bands at 110 k-points, spin-polarised): 1.9 min on 16 vCPUs (Intel Xeon)"}, {"method": "PBE", "program": "dft", "values": {"formation energy": -1.876}, "volume_above_measured_percent": 3.2, "magnetic_order": "antiferromagnetic, undecided", "vCPU_hours": 3.4, "longest_run": "PBE single point with band energies (42 atoms, 160 k-points, bands at 110 k-points, spin-polarised): 91 s on 16 vCPUs (AMD EPYC)"}, {"method": "PBEsol", "program": "dft", "values": {"formation energy": -1.962}, "volume_above_measured_percent": 0.0, "magnetic_order": "antiferromagnetic, undecided", "vCPU_hours": 4.1, "longest_run": "PBEsol single point (84 atoms, 48 k-points, spin-polarised, light settings): 2.1 min on 16 vCPUs (Intel Xeon)"}, {"method": "revPBE", "program": "dft", "values": {"formation energy": -1.74}, "volume_above_measured_percent": 5.3, "magnetic_order": "antiferromagnetic, undecided", "vCPU_hours": 4.3, "longest_run": "revPBE single point (84 atoms, 48 k-points, spin-polarised, light settings): 2.8 min on 16 vCPUs (Intel Xeon)"}, {"method": "RPBE", "program": "dft", "values": {"formation energy": -1.73}, "volume_above_measured_percent": 6.0, "magnetic_order": "antiferromagnetic, undecided", "vCPU_hours": 3.8, "longest_run": "RPBE single point (42 atoms, 160 k-points, spin-polarised): 97 s on 16 vCPUs (Intel Xeon)"}], "GGAs with dispersion forces": [{"method": "PBE+D3", "program": "dft", "values": {"formation energy": -1.883}, "volume_above_measured_percent": 1.5, "magnetic_order": "antiferromagnetic, undecided", "vCPU_hours": 3.4, "longest_run": "PBE+D3 single point with band energies (42 atoms, 160 k-points, bands at 110 k-points, spin-polarised): 88 s on 16 vCPUs (AMD EPYC)"}, {"method": "revPBE+D3", "program": "dft", "values": {"formation energy": -1.758}, "volume_above_measured_percent": 1.9, "magnetic_order": "antiferromagnetic, undecided", "vCPU_hours": 4.5, "longest_run": "revPBE+D3 single point (84 atoms, 48 k-points, spin-polarised, light settings): 2.9 min on 16 vCPUs (Intel Xeon)"}], "meta-GGAs": [{"method": "r²SCAN", "program": "dft", "values": {"formation energy": -2.092, "cohesive energy": 6.04}, "volume_above_measured_percent": 0.1, "magnetic_order": "ferrimagnetic, undecided", "vCPU_hours": 2.2, "longest_run": "r²SCAN single point (42 atoms, 160 k-points, spin-polarised): 62 s on 16 vCPUs (AMD EPYC)"}, {"method": "r²SCAN+D3", "program": "dft", "values": {"formation energy": -2.096}, "volume_above_measured_percent": -0.6, "magnetic_order": "ferrimagnetic, undecided", "vCPU_hours": 2.1, "longest_run": "r²SCAN+D3 single point (84 atoms, 12 k-points, spin-polarised, light settings): 73 s on 16 vCPUs (AMD EPYC)"}, {"method": "r²SCAN+D4", "program": "dft", "values": {"formation energy": -2.112}, "volume_above_measured_percent": -0.6, "magnetic_order": "ferrimagnetic, undecided", "vCPU_hours": 1.9, "longest_run": "r²SCAN+D4 single point with band energies (42 atoms, 160 k-points, bands at 12 k-points, spin-polarised): 43 s on 16 vCPUs (Intel Xeon)"}, {"method": "r²SCAN+rVV10", "program": "dft", "values": {"formation energy": -2.13, "cohesive energy": 6.15}, "volume_above_measured_percent": -0.6, "magnetic_order": "ferrimagnetic, undecided", "vCPU_hours": 2.7, "longest_run": "r²SCAN+rVV10 single point with band energies (42 atoms, 160 k-points, bands at 37 k-points, spin-polarised): 1.8 min on 16 vCPUs (AMD EPYC)"}], "functionals with a Hubbard U": [{"method": "r²SCAN+U", "program": "dft", "is_fitted_to_such_measurements": true, "notes": ["The reference energies of O₂, F₂, Cl₂ and each metal with a U, and most values of U, were fitted to measured formation enthalpies, which may have included this crystal's."], "values": {"formation energy": -2.182}, "volume_above_measured_percent": 0.3, "magnetic_order": "ferrimagnetic, undecided", "vCPU_hours": 3.0, "longest_run": "r²SCAN+U search for the lowest filling of the orbitals (42 atoms, 3×3×3 k-mesh, spin-polarised, light settings): 2.4 min on 4 vCPUs (AMD EPYC)"}], "hybrid functionals": [{"method": "B3LYP", "program": "dft", "values": {"formation energy": -2.133}, "volume_above_measured_percent": 2.1, "magnetic_order": "ferrimagnetic, undecided", "vCPU_hours": 14, "longest_run": "B3LYP single point (42 atoms, 24 k-points, spin-polarised): 5.5 min on 32 vCPUs (Intel Xeon)"}, {"method": "HSE06", "program": "dft", "values": {"formation energy": -2.066}, "volume_above_measured_percent": 0.0, "magnetic_order": "ferrimagnetic, undecided", "vCPU_hours": 11, "longest_run": "HSE06 single point (42 atoms, 24 k-points, spin-polarised): 4.3 min on 32 vCPUs (AMD EPYC)"}, {"method": "HSE06+D3", "program": "dft", "values": {"formation energy": -2.055}, "volume_above_measured_percent": -1.4, "magnetic_order": "ferrimagnetic, undecided", "vCPU_hours": 13, "longest_run": "HSE06+D3 relaxation (42 atoms, 24 k-points, spin-polarised, 5 steps): 8.4 min on 32 vCPUs (Intel Xeon)"}, {"method": "HSEsol", "program": "dft", "values": {"formation energy": -2.141}, "volume_above_measured_percent": -2.1, "magnetic_order": "ferrimagnetic, undecided", "vCPU_hours": 25, "longest_run": "HSEsol relaxation (42 atoms, 24 k-points, spin-polarised, 5 steps): 15 min on 32 vCPUs (AMD EPYC)"}, {"method": "PBE0", "program": "dft", "values": {"formation energy": -2.069}, "volume_above_measured_percent": 0.0, "magnetic_order": "ferrimagnetic, undecided", "vCPU_hours": 19, "longest_run": "PBE0 single point (42 atoms, 24 k-points, spin-polarised): 8.6 min on 32 vCPUs (Intel Xeon)"}, {"method": "r²SCAN0", "program": "dft", "values": {"formation energy": -2.232}, "volume_above_measured_percent": -1.4, "magnetic_order": "ferrimagnetic, undecided", "vCPU_hours": 11, "longest_run": "r²SCAN0 relaxation (42 atoms, 24 k-points, spin-polarised, 5 steps): 4.4 min on 32 vCPUs (AMD EPYC)"}, {"method": "r²SCANh", "program": "dft", "values": {"formation energy": -2.147}, "volume_above_measured_percent": -0.6, "magnetic_order": "ferrimagnetic, undecided", "vCPU_hours": 13, "longest_run": "r²SCANh single point (42 atoms, 24 k-points, spin-polarised): 5.3 min on 32 vCPUs (Intel Xeon)"}]}}